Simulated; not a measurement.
{"property": "capture of carriers at a defect's level", "host": "β-Ga₂O₃", "formula": "Ga2O3", "space_group": "C2/m", "defect": "N on a site of O next to N on a site of O", "symbol": "N_O–N_O", "level": "(-1/-2)", "lies_on": "site 3 of O's 3 kinds (3 Ga at a mean 1.87 Å in the crystal) and site 3 of O's 3 kinds (3 Ga at a mean 1.87 Å in the crystal)", "method": "Every value is calculated by DFT, and not measured, in our plane-wave PAW DFT code. Each is under its method's name: the screened hybrid HSE06; DD-r²SCAN, which is r²SCAN with a share of 1/ε∞ = 0.265 of unscreened exact exchange; the middle-range hybrid HISS; or plain r²SCAN, whose gap is too narrow. The cell has 170 sites, on r²SCAN's lattice, with one mean-value k-point and smooth cutoffs centred on 510 eV (HSE06 and HISS) and 540 eV (DD-r²SCAN and r²SCAN). Each charge's start came from a search of many sites, shapes and spins in r²SCAN and HSE06, on an earlier build. HSE06 relaxed those starts. To find two states that a downhill path joins, one charge's structure is then given the other charge and relaxed. Each method relaxed both states at those spins, and followed each along the line through the minima, with closed shells kept unpolarised. Lower electronic states were searched for at both minima's structures, and not at the other points. The points take a looser SCF tolerance than the default, which moved a test's energy by under 0.2 meV. Where the carrier leaves its orbital on the defect, the difference of the two curves is extended as a straight line. Levels have Kumagai and Oba's correction (Phys. Rev. B 89, 195205), and count from that method's own band edges. The ions beyond the cell are added, as a second vibration that a point charge displaces, to the relaxation energies, Huang–Rhys factors, light, barriers and cross-sections. Cross-sections follow Alkauskas, Yan and Van de Walle (Phys. Rev. B 90, 075202), on each method's anharmonic curves. All take HSE06's electron–phonon coupling with the bands within 26 meV of the edge, uncorrected for the cell's charge, and a point charge's Sommerfeld factor at HSE06's harmonic mean mass. That analysis is by our own code. There is no spin–orbit coupling, dispersion term, vibrational entropy or narrowing of the gap by vibrations.", "lab_check": {"result": "This kind missed most of the marks that were set before it was compared with measurements. Only its levels passed. The figures are HSE06's, mostly for Si, Ge and GaN, and no gate oxide or silicon nitride was checked.", "levels": "Passed in HSE06 and DD-r²SCAN, and missed in the other two. 55 of 57 were found, and missed by 0.13 eV on average (10% of the gap), and by up to 0.67. DD-r²SCAN's missed by 0.13, HISS's by 0.18 and r²SCAN's by 0.28. Differences within a host missed by 0.14 eV, which is 90% of their mean size, though those over 0.2 eV had the right sign in 93% of pairs. The only three in oxides (Ga₂O₃ and ZnO) were all about 0.4 eV too shallow (34 to 71% of their depth). HSE06's gaps of GaN and AlN are 8% too narrow, and the other hybrids' 5 to 16% too wide. Oxides' gaps may be further off.", "relaxation_energies": "Missed. 20 were too large by 0.17 eV on average (53% of the measured mean), as an offset and not a factor, and the other hybrids' were larger still. In GaN about 0.07 eV of that comes from how the measured ones are defined. Changes within a host were good to 28%, and those over 0.1 eV had the right sign in 96% of pairs. Ten phonon energies were 37% too low, largely as they leave out the ions beyond the cell.", "light": "Missed. All 16 energies were too low, by 0.45 eV on average (17%; DD-r²SCAN's missed by 12% and HISS's by 11%) and by up to 1.3 in ZnO, though changes over 0.2 eV within a host all had the right sign. Ten widths in GaN were within 11% on average, but their order was unreliable.", "cross_sections": "Missed badly. 30 of 44 got a value. The 16 that release under three times their relaxation energy were off by a median factor of 10, and by up to 10⁵. The other 14 were off by a median factor of about 6,000, and by up to 10¹⁰ or more, nearly all too low, as were all 7 at attractive centres.", "barriers": "Missed. The cross-sections' own had a value for only 11, which missed by 0.02 eV on average, or as much as their size. Of the 16 classical barriers on the curves, 8 were under 0.1 eV, and the rest were 0.12 to 2.3 eV. So a high barrier or a small cross-section here doesn't show that the real capture is slow."}, "known_error": "A random sample, of 69 levels of 25 defects, was repeated in HSE06 in a cell about twice as large, at one k-point. In gaps over 2 eV the levels moved by 0.3% of the gap on average, the relaxation energies by 1.5% of their mean and the barriers by 5% of theirs. In narrower gaps those were 1.3%, 7% and 27%, the last mostly in a few cases. Cross-sections typically moved under twofold, but at worst by over 10⁵ (in Ge). By the later, fuller set of those repeats, about one in nine distances between the minima, and one in seven Huang–Rhys factors, moved by 10% or more. Searching 26 crossings in all coordinates changed their barriers by about 20% of their mean, and lowered 5 by over 0.1 eV. In a small cell, VASP's HSE06 repeated 172 sums of the two relaxation energies to 0.3% of their mean in the wider gaps, and to 0.5% in the narrower. In one more it ended in another electronic state, and was 55% higher. A barrier that rests on an extended curve is rough. Searching 61 defects again, with three times the random moves, found a lower state at 7 of their 183 stable charges (4%).", "definitions": "Q is the mass-weighted distance along the straight line from the higher charge's minimum (x = 0) to the lower's (x = 1). A charge's relaxation energy is its energy at the other's structure above its own minimum. Its phonon energy is from the cell's curvature along Q about that minimum, and its Huang–Rhys factor counts the phonons in its relaxation. A barrier on the curves is the least classical energy at which the two states meet, with the carrier at its band's edge. Tunnelling or a crossing off the line can make a real activation energy far lower, and a repulsive centre's field adds to it. Marcus's is (released − λ)²/4λ, for the mean relaxation energy λ, where the two are within twofold. A capture is inverted if it releases more than the final charge's relaxation energy. Light's energies are vertical ones, between the level and that band's edge. They're given where they lie in the gap and both charges keep the carrier on the defect, and don't show that it glows. A width is at half height, for a Gaussian. It takes one vibration along the line for all those in the cell, and so is narrower than they would give wherever soft and stiff ones both take part. A cross-section is for direct capture by many phonons alone, into one final structure, and is the coefficient over √(3kT/m), with the density-of-states mass. It leaves out capture through excited or hydrogen-like states, other vibrations, Auger capture and light, so a real one can be far larger. The carrier is taken to be in its band, though many oxides trap holes by themselves. A host's atom between the sites, with an empty site beside it, has sometimes just swung aside by about 1 Å, with its bonds whole. A small v is a vacancy.", "notes_with_values_in_HSE06_unless_they_name_another_method": ["In this host HSE06 traps a hole with no defect, about 0.24 eV from its band's edge. So a defect binds one only by as much as its level is deeper than that.", "Some of these results are doubtful; see the notes after them."], "band_gap_eV": {"HSE06": 4.21, "DD-r²SCAN": 5.54, "HISS": 5.39, "r²SCAN": 3.02}, "level_above_valence_band_eV": {"HSE06": 3.93, "DD-r²SCAN": 4.73, "HISS": 4.55, "r²SCAN": 3.14}, "distance_between_the_minima_u½Å": {"HSE06": 2.16, "DD-r²SCAN": 2.12, "HISS": 2.13, "r²SCAN": 2.06}, "longest_move_of_an_atom_Å": {"HSE06": 0.28, "DD-r²SCAN": 0.27, "HISS": 0.27, "r²SCAN": 0.27}, "part_of_each_relaxation_energy_from_ions_beyond_the_cell_eV": 0.3, "states": [{"charge": -1, "net_spin_μB": 1, "structure_in_HSE06": "One N lies on a 3-fold site of O, with 3 Ga at 1.85 to 1.90 Å. One N lies on a 3-fold site of O, with 3 Ga at 1.85 to 1.90 Å. Those two atoms are 2.44 Å apart.", "relaxation_energy_eV": {"HSE06": 1.15, "DD-r²SCAN": 1.19, "HISS": 1.22, "r²SCAN": 1.04}, "phonon_energy_meV": {"HSE06": 44, "DD-r²SCAN": 45, "HISS": 45, "r²SCAN": 42}, "Huang_Rhys_factor": {"HSE06": 23.0, "DD-r²SCAN": 24.0, "HISS": 24.0, "r²SCAN": 21.0}}, {"charge": -2, "net_spin_μB": 0, "structure_in_HSE06": "One N lies on a 3-fold site of O, with 3 Ga at 1.80 to 1.84 Å. One N lies on a 3-fold site of O, with 3 Ga at 1.80 to 1.84 Å. Those two atoms are 3.00 Å apart.", "relaxation_energy_eV": {"HSE06": 1.23, "DD-r²SCAN": 1.32, "HISS": 1.4, "r²SCAN": 0.98}, "phonon_energy_meV": {"HSE06": 39, "DD-r²SCAN": 41, "HISS": 42, "r²SCAN": 37}, "Huang_Rhys_factor": {"HSE06": 28.0, "DD-r²SCAN": 29.0, "HISS": 30.0, "r²SCAN": 22.0}}], "electron_capture": {"reaction": "N_O–N_O(-1) + e⁻ → N_O–N_O(-2)", "centre": "repulsive", "energy_released_eV": {"HSE06": 0.28, "DD-r²SCAN": 0.81, "HISS": 0.84, "r²SCAN": -0.12}, "barrier_on_the_curves_eV": {"DD-r²SCAN": 0.05, "HISS": 0.05}, "Marcus's_barrier_eV": {"HSE06": 0.17, "DD-r²SCAN": 0.04, "HISS": 0.04, "r²SCAN": 0.31}, "absorbed_light_that_frees_the_carrier_eV": {"HSE06": 1.43, "DD-r²SCAN": 2.0, "HISS": 2.06, "r²SCAN": 0.92}, "doubts_on_the_cross_section": "The coupling along the line is very weak, as it is where symmetry forbids it, so other vibrations, or a band just past the edge, may carry the capture.", "direct_multiphonon_cross_section_at_300_K_cm²": {"HSE06": 8.2e-22, "DD-r²SCAN": 1.4e-19, "HISS": 1.2e-19, "r²SCAN": 1.8e-24}, "its_range_among_the_hybrids_in_decades": 2.2, "in_HSE06": {"coupling_eV_per_u½Å": 0.0025, "coupling_taken_at": "N_O–N_O(-2)", "Sommerfeld_factor_at_300_K": 0.029, "coefficient_at_300_K_cm³_per_s": 1.8e-14, "cross_section_cm²": {"150 K": 1.9e-23, "450 K": 5.9e-21}, "its_activation_energy_near_300_K_eV": 0.14}}, "hole_capture": {"reaction": "N_O–N_O(-2) + h⁺ → N_O–N_O(-1)", "centre": "attractive", "energy_released_eV": {"HSE06": 3.93, "DD-r²SCAN": 4.73, "HISS": 4.55, "r²SCAN": 3.14}, "barrier_rests_on_an_extended_curve_in": "DD-r²SCAN, HISS and r²SCAN", "barrier_on_the_curves_eV": {"DD-r²SCAN": "over 2.5", "HISS": "over 2.5"}, "Marcus's_barrier_eV": {"HSE06": 1.58, "DD-r²SCAN": 2.41, "HISS": 2.01, "r²SCAN": 1.13}, "emitted_light_eV": {"HSE06": 2.78, "DD-r²SCAN": 3.54, "HISS": 3.33, "r²SCAN": 2.1}, "its_width_at_0_K_eV": {"HSE06": 0.53, "DD-r²SCAN": 0.55, "HISS": 0.55, "r²SCAN": 0.52}, "doubts_on_the_cross_section": "In HSE06 the capture releases over three times its relaxation energy, where one vibration gives far too little, and other routes usually take over. An attractive centre often captures much faster through its hydrogen-like states.", "direct_multiphonon_cross_section_at_300_K_cm²": {"HSE06": "under 1e-24", "DD-r²SCAN": "under 1e-24", "HISS": "under 1e-24", "r²SCAN": 2.1e-24}, "in_HSE06": {"coupling_eV_per_u½Å": 0.0076, "coupling_taken_at": "N_O–N_O(-1)", "Sommerfeld_factor_at_300_K": 56.0}}, "agreement_between_methods": {"the_level_lies": {"in the gap's upper half": "HSE06, DD-r²SCAN and HISS", "outside the gap": "r²SCAN"}, "the_lower_barrier_on_the_curves_is": {"the electron's": "HSE06, DD-r²SCAN, HISS and r²SCAN"}, "the_electron's_capture_is": {"not inverted": "HSE06, DD-r²SCAN, HISS and r²SCAN"}, "the_hole's_capture_is": {"inverted": "HSE06, DD-r²SCAN, HISS and r²SCAN"}, "range_of_λ_among_the_hybrids_as_percent_of_its_mean": 9}, "atoms_in_HSE06": {"orbital_that_takes_the_carrier": "By Löwdin's projections at x = 0.5 and one k-point, which can make like atoms differ, it has 42% on N2 (mostly p) and 41% on N1 (mostly p), and 1% on the half of the atoms that is furthest from the defect.", "bonds_and_near_distances_that_change_most_Å_from_-1_to_-2": ["N1–N2 2.44 → 3.00", "Ga6–N2 1.904 → 1.843", "Ga5–N1 1.903 → 1.843", "Ga3–N2 1.846 → 1.802", "Ga4–N2 1.847 → 1.803", "Ga1–N1 1.846 → 1.802", "Ga2–N1 1.846 → 1.803"], "columns": "atom | place at x = 0, in Å from the defect's middle | move to x = 1, in Å | moments at x = 0 and 1, in μB | Bader charges likewise", "nearest_atoms": ["N1 | 0.29 0.00 -1.18 | 0.07 0.00 -0.28 | 0.43 0.00 | -1.41 -1.67", "N2 | -0.29 0.00 1.18 | -0.07 0.00 0.27 | 0.43 0.00 | -1.41 -1.67", "Ga1 | -0.67 1.51 -1.62 | 0.03 -0.02 -0.02 | 0.02 0.00 | 1.90 1.88", "Ga2 | -0.68 -1.51 -1.62 | 0.03 0.03 -0.01 | 0.02 0.00 | 1.90 1.88", "Ga3 | 0.67 -1.51 1.62 | -0.03 0.02 0.02 | 0.02 0.00 | 1.90 1.88", "Ga4 | 0.68 1.51 1.62 | -0.03 -0.03 0.01 | 0.02 0.00 | 1.90 1.88", "Ga5 | 2.19 0.00 -1.04 | -0.03 0.00 -0.03 | 0.01 0.00 | 1.98 1.96", "Ga6 | -2.19 0.00 1.04 | 0.03 0.00 0.03 | 0.01 0.00 | 1.98 1.96", "O1 | -1.10 0.00 4.23 | -0.02 0.00 0.09 | 0.01 0.00 | -1.34 -1.34"]}, "curves_in_HSE06": {"columns": "x | Q in u½Å | the cell's energy in eV above its own minimum, of N_O–N_O(-1) | of N_O–N_O(-2). Brackets mark a point that the curve leaves out, as one charge's electrons are changing their state there or before it, and a dash one that wasn't obtained.", "points": ["-2.09 | -4.51 | (2.466) | –", "-1.03 | -2.22 | (1.138) | –", "-0.71 | -1.52 | 0.627 | (2.237)", "-0.38 | -0.82 | 0.169 | (1.697)", "0.00 | 0.00 | 0.000 | 0.937", "0.25 | 0.54 | 0.062 | 0.518", "0.50 | 1.08 | 0.235 | 0.223", "0.75 | 1.62 | 0.502 | 0.054", "1.00 | 2.16 | 0.850 | 0.000", "1.40 | 3.02 | 1.552 | 0.125", "1.89 | 4.06 | 2.604 | 0.579", "2.40 | 5.18 | 3.931 | 1.390", "2.94 | 6.34 | (5.519) | 2.608"]}, "host_crystal": {"primitive_cell_Å": ["0.0000 3.0398 0.0000", "-1.3888 0.0000 5.6410", "6.1283 -1.5199 0.0022"], "supercell_matrix": [[-2, -2, -1], [-4, 1, 0], [1, -1, -2]], "nearest_image_Å": 12.6, "means_over_directions_in_r²SCAN": {"optical_permittivity": 3.78, "static_permittivity": 11.0, "mean_longitudinal_optical_phonon_meV": 80}, "masses_of_one_band_and_valley_in_HSE06": {"electron": {"density_of_states": 0.27, "harmonic_mean": 0.27}, "hole": {"density_of_states": 3.7, "harmonic_mean": 3.6}}}, "notes_on_the_results": {"notes_with_values_in_HSE06_unless_they_name_another_method": ["N_O–N_O(-1) is never the lowest charge (a negative U), by at least 0.62 eV: 0 and -2 are equal at 3.66 eV from the valence band's edge, though their lowest states and its own aren't all on one kind of site.", "This N_O–N_O(-2) lies 0.89 eV above the lowest that was found at that charge, which lies on site 2 of O's 3 kinds (4 Ga at a mean 2.01 Å in the crystal) and site 2 of O's 3 kinds (4 Ga at a mean 2.01 Å in the crystal). The level between the two charges' lowest states, which needs a change of site, is at 3.04 eV from the valence band's edge.", "In the search for starts this pair at -2 lay above its separated parts at every Fermi level, so there it isn't bound, and would last only while they can't move.", "In r²SCAN the level lies outside the gap, so one of the two charges would give up its carrier to a band."]}, "run_times": ["HSE06 relaxation and search for lower electronic states in our DFT code, 4 runs (170 atoms): 21 to 37 s each on one H100.", "HSE06 in our DFT code: both charges' relaxations, the points of both curves, and the searches for lower electronic states (170 atoms): 217 s on one H100.", "HSE06 relaxation of the perfect supercell, and band edges in the primitive cell, in our DFT code (170 atoms): 19 s on one H200.", "HSE06 electron–phonon couplings with the band edges in our DFT code (170 atoms): 152 s on one H100.", "DD-r²SCAN in our DFT code: both charges' relaxations, the points of both curves, and the searches for lower electronic states (170 atoms): 268 s on one H100.", "DD-r²SCAN relaxation of the perfect supercell, and band edges in the primitive cell, in our DFT code (170 atoms): 17 s on one H200.", "HISS in our DFT code: both charges' relaxations, the points of both curves, and the searches for lower electronic states (170 atoms): 341 s on one H100.", "HISS relaxation of the perfect supercell, and band edges in the primitive cell, in our DFT code (170 atoms): 51 s on one H200.", "r²SCAN in our DFT code: both charges' relaxations, the points of both curves, and the searches for lower electronic states (170 atoms): 927 s on 32 vCPUs (Intel Xeon 6975P-C).", "r²SCAN relaxation of the perfect supercell, and band edges in the primitive cell, in our DFT code (170 atoms): 20 s on 32 vCPUs (AMD EPYC)."]}